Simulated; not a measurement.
{"material": "amorphous SiO₂/largely crystalline HfO₂ with an oxide layer of 50% Ba and 50% P", "family": "dipole layers between amorphous silica and largely crystalline hafnia", "design": {"dopant": "P", "codopant": "Ba", "share": 50}, "added_cations_1e14_per_cm2": {"Ba": 3.63, "P": 3.63}, "method": "Learned potentials made this structure. NEP89 quenched the two films, and PET-MAD relaxed them, and then, with every mass set to 25 u, melted the middle of the stack at 5000 K, held it at 3200 K for 4.5 ps, cooled it to 1400 K in 9 ps and then to 100 K, and relaxed it. r²SCAN at 500 eV (PAW, Γ point, dipole correction) then relaxed it for up to 12 steps, towards 0.12 eV/Å. Atoms tagged 0 stayed where the potentials put them, and those tagged 2 moved as one body. The undoped stacks' and crystalline oxides' values were calculated beforehand in the DFT code, with the same PAW files. A threshold shift is the vacuum step of a blank, which is the same stack with a layer of HfO₂, less this stack's. In trials with P alone, no chain of bonds joined the silica to the hafnia in 3 of 16 cells. The shift of such a cell is that of two separate faces with the oxide between them, and not of a bonded gate stack.", "check_against_measurements": "This method missed its check: for six elements, differences between mean shifts were 0.32 V off, where 0.25 was allowed and predicting no change gives 0.44. That supports a large change's direction, and not its size. The other quantities are unchecked. No measured shift was compared for Ba. No measured shift was compared for P.", "limits": "There is no silicon channel, gate metal or fixed charge, and the layer was put at the interface by hand. The potentials have no explicit long-range electrostatics. PET-MAD's energies favour large dipoles more than r²SCAN's do, so it probably exaggerates differences between layers. The slab's free faces can set its gap. The melt's height is fixed by an assumed volume for each oxide, which the added thickness mostly repeats.", "note": "This is one small glass. Its step scatters from glass to glass by 0.6 to 1.2 V, depending on the layer, so only the mean of many is a prediction. A state's shares are as the DFT code divides it among the atoms, and another division would give other shares.", "zero_of_the_shifts": "The blank only adds HfO₂ to HfO₂, which should shift nothing, yet its vacuum step lies 0.26 ± 0.05 V from that of the stack with no layer, for an unknown cause. So the zero of these shifts is unsure by about that much, and those from the blank were mostly more negative than the measured ones.", "threshold_shift_of_all_cells_V": {"mean": -0.84, "standard_error": 0.082, "cells": 128, "mean_from_the_stack_with_no_layer": -0.575}, "r2SCAN": {"vacuum_step_hafnia_less_silica_eV": 0.094, "slab_gap_eV": 3.776, "highest_filled_state_shares": {"O": 0.96, "Si": 0.0, "Hf": 0.02, "P": 0.01, "Ba": 0.01}, "lowest_empty_state_shares": {"O": 0.72, "Si": 0.26, "Hf": 0.0, "P": 0.0, "Ba": 0.02}, "threshold_shift_V": -1.716, "largest_force_left_eV_per_angstrom": 0.07, "dopants": {"Ba": {"effective_coordination_number": 5.24, "oxygen_bond_angstrom": 2.714, "share_of_its_oxygens_on_Si": 0.0, "share_of_its_oxygens_on_Hf": 0.58}, "P": {"effective_coordination_number": 3.82, "oxygen_bond_angstrom": 1.539, "share_of_its_oxygens_on_Si": 0.07, "share_of_its_oxygens_on_Hf": 0.4}}, "Si_O_Si_bridges": 47, "oxygens_on_one_Si": 2, "O_O_bonds": 0}, "structure_from_the_learned_potentials": {"cell_angstrom": [10.5, 10.5, 30.0], "elements": "O Si O Si O O O Si Si Si Si O O O O O O O Si O O O O O O O O Si Si O O O Si Si Si Si O O O O O Si O Si Si O O Si O O O Si Si Si O O Si O O O O O O O O O O Si Si O O Si O O O O Hf O Hf O Hf O O O O O O O Hf O O O O Hf O Hf Hf Hf Hf Hf O O O O O O O O Hf Hf O O O O O O O O Hf Hf O O Hf O Hf O O Hf O Hf O Hf O O Hf O Hf O Hf Hf O Hf O O O O O P O P O Ba Ba O P P O Ba Ba O O O O O O O", "tags": "1110001101110111100011001101110100101100111100011110000000010000010000011221121111111212211212212211222212111121112221121222222221121121221211221111111111111111111111", "positions_angstrom": [[8.283, 5.297, 12.112], [3.192, 2.362, 12.139], [7.524, 1.759, 10.541], [8.991, 2.382, 6.369], [5.299, 9.043, 7.269], [9.316, 6.219, 5.283], [2.096, 1.296, 12.752], [8.866, 0.905, 10.984], [4.609, 7.704, 7.851], [2.035, 5.012, 11.336], [5.953, 2.897, 13.268], [1.736, 0.16, 10.392], [9.418, 9.768, 7.631], [10.194, 1.468, 11.741], [7.161, 5.208, 9.756], [3.011, 6.366, 11.35], [4.376, 5.128, 9.53], [3.86, 3.095, 8.157], [1.38, 1.75, 6.728], [6.755, 5.609, 5.276], [2.683, 3.887, 12.281], [4.572, 7.684, 9.496], [10.026, 8.776, 5.282], [5.055, 3.831, 6.017], [6.299, 3.682, 11.886], [9.267, 0.746, 9.41], [8.08, 2.36, 7.723], [4.435, 6.413, 10.504], [9.653, 5.924, 11.504], [9.549, 7.436, 12.111], [10.437, 7.407, 7.481], [9.119, 2.773, 17.214], [5.292, 5.45, 5.949], [2.692, 6.386, 6.3], [2.73, 1.018, 9.439], [8.342, 5.941, 8.909], [5.672, 6.239, 11.551], [9.644, 5.773, 9.882], [0.071, 2.704, 6.642], [8.96, 0.892, 5.665], [1.95, 4.425, 9.812], [1.042, 0.526, 11.804], [0.578, 5.328, 11.941], [9.876, 8.862, 11.47], [9.948, 10.167, 6.133], [8.339, 5.241, 7.468], [8.464, 3.611, 5.45], [7.805, 1.319, 8.924], [8.621, 9.901, 11.586], [0.595, 9.546, 12.337], [4.493, 2.23, 13.035], [4.161, 2.634, 6.635], [5.199, 0.071, 7.783], [8.218, 5.172, 5.849], [0.951, 0.298, 6.13], [2.693, 2.35, 5.963], [10.4, 7.28, 5.85], [2.547, 5.174, 7.393], [3.906, 0.121, 8.762], [10.303, 8.643, 9.916], [8.208, 7.57, 8.75], [5.4, 6.366, 7.316], [3.919, 6.022, 5.266], [6.625, 0.3, 8.491], [1.715, 1.569, 8.292], [3.382, 2.041, 10.549], [4.995, 1.237, 6.657], [9.597, 8.398, 8.481], [3.162, 4.442, 8.721], [3.12, 7.67, 7.194], [1.366, 6.71, 5.449], [6.849, 5.088, 11.351], [5.016, 2.65, 21.091], [1.829, 9.707, 24.73], [1.83, 6.209, 24.734], [1.132, 2.673, 21.181], [3.065, 3.467, 21.004], [1.827, 2.707, 24.73], [5.096, 7.546, 17.225], [8.13, 6.614, 20.48], [4.788, 0.878, 20.076], [2.235, 7.608, 19.521], [3.045, 5.473, 15.146], [4.872, 5.667, 17.623], [6.786, 0.98, 19.639], [4.234, 4.46, 22.72], [5.38, 6.747, 21.001], [9.484, 4.465, 22.719], [2.98, 7.958, 24.305], [5.565, 9.587, 21.108], [0.408, 9.611, 21.126], [9.487, 7.957, 22.721], [0.97, 4.148, 15.574], [2.976, 0.958, 24.303], [6.755, 0.96, 22.917], [1.228, 5.918, 19.125], [0.394, 9.707, 23.2], [5.645, 6.209, 23.204], [3.734, 8.21, 20.691], [9.754, 8.029, 20.526], [9.48, 0.964, 22.718], [1.509, 4.46, 22.916], [9.52, 9.711, 24.668], [9.518, 2.712, 24.67], [10.391, 7.688, 18.661], [9.522, 6.209, 24.676], [5.889, 1.063, 15.78], [2.738, 4.916, 19.832], [1.463, 8.724, 17.594], [8.858, 4.702, 20.552], [6.759, 4.461, 22.914], [3.017, 1.972, 19.682], [8.228, 2.949, 21.149], [4.787, 8.432, 19.06], [4.23, 0.959, 22.72], [7.081, 6.209, 24.733], [4.271, 9.71, 24.678], [4.333, 2.918, 16.532], [6.636, 8.016, 20.001], [8.226, 0.96, 24.302], [3.091, 10.112, 20.648], [4.271, 6.207, 24.673], [8.23, 7.958, 24.304], [1.514, 7.959, 22.914], [2.976, 4.457, 24.304], [7.078, 2.711, 24.731], [6.761, 7.958, 22.916], [5.641, 2.71, 23.204], [7.08, 9.708, 24.731], [8.36, 1.043, 20.808], [8.223, 9.305, 20.389], [5.642, 9.708, 23.205], [5.444, 6.814, 15.354], [6.972, 8.068, 17.931], [0.391, 2.71, 23.201], [8.837, 5.269, 16.742], [8.228, 4.46, 24.304], [1.505, 0.958, 22.913], [1.355, 0.758, 20.207], [0.393, 6.21, 23.204], [3.26, 8.335, 16.697], [4.835, 4.891, 15.819], [4.236, 7.965, 22.723], [4.268, 2.709, 24.672], [10.134, 4.503, 18.844], [7.778, 4.254, 18.821], [7.651, 10.069, 14.932], [6.42, 0.289, 14.444], [1.547, 0.016, 18.365], [8.898, 4.173, 17.76], [0.152, 6.09, 20.978], [1.0, 1.732, 16.378], [8.916, 7.495, 15.574], [5.336, 9.979, 13.826], [1.538, 5.533, 15.628], [4.476, 1.389, 16.551], [0.176, 9.334, 16.29], [8.106, 0.257, 17.512], [3.312, 8.276, 14.195], [0.889, 6.644, 14.82], [3.35, 0.711, 15.829], [9.866, 1.09, 19.602], [6.878, 1.537, 13.542], [1.575, 6.039, 17.133], [4.778, 0.845, 17.947], [6.008, 3.926, 14.475]]}, "structure_after_r2SCAN": {"cell_angstrom": [10.5, 10.5, 30.0], "elements": "O Si O Si O O O Si Si Si Si O O O O O O O Si O O O O O O O O Si Si O O O Si Si Si Si O O O O O Si O Si Si O O Si O O O Si Si Si O O Si O O O O O O O O O O Si Si O O Si O O O O Hf O Hf O Hf O O O O O O O Hf O O O O Hf O Hf Hf Hf Hf Hf O O O O O O O O Hf Hf O O O O O O O O Hf Hf O O Hf O Hf O O Hf O Hf O Hf O O Hf O Hf O Hf Hf O Hf O O O O O P O P O Ba Ba O P P O Ba Ba O O O O O O O", "tags": "1110001101110111100011001101110100101100111100011110000000010000010000011221121111111212211212212211222212111121112221121222222221121121221211221111111111111111111111", "positions_angstrom": [[8.253, 5.269, 12.065], [3.231, 2.356, 12.139], [7.532, 1.748, 10.531], [8.991, 2.382, 6.369], [5.299, 9.043, 7.269], [9.316, 6.219, 5.283], [2.118, 1.29, 12.743], [8.87, 0.892, 10.984], [4.609, 7.704, 7.851], [2.022, 4.986, 11.337], [6.027, 2.897, 13.135], [1.741, 0.156, 10.39], [9.418, 9.768, 7.631], [10.2, 1.456, 11.741], [7.13, 5.248, 9.717], [2.976, 6.35, 11.316], [4.373, 5.141, 9.508], [3.86, 3.095, 8.157], [1.38, 1.75, 6.728], [6.755, 5.609, 5.276], [2.7, 3.871, 12.271], [4.553, 7.69, 9.489], [10.026, 8.776, 5.282], [5.055, 3.831, 6.017], [6.23, 3.672, 11.713], [9.28, 0.754, 9.402], [8.08, 2.36, 7.723], [4.408, 6.415, 10.498], [9.639, 5.887, 11.495], [9.571, 7.406, 12.081], [10.437, 7.407, 7.481], [9.419, 2.89, 17.031], [5.292, 5.45, 5.949], [2.692, 6.386, 6.3], [2.732, 1.018, 9.442], [8.342, 5.941, 8.909], [5.652, 6.255, 11.531], [9.642, 5.753, 9.865], [0.071, 2.704, 6.642], [8.96, 0.892, 5.665], [1.953, 4.394, 9.806], [1.05, 0.517, 11.807], [0.545, 5.242, 11.914], [9.888, 8.839, 11.46], [9.948, 10.167, 6.133], [8.339, 5.241, 7.468], [8.464, 3.611, 5.45], [7.81, 1.316, 8.929], [8.63, 9.876, 11.548], [0.597, 9.538, 12.324], [4.549, 2.22, 13.008], [4.161, 2.634, 6.635], [5.199, 0.071, 7.783], [8.218, 5.172, 5.849], [0.951, 0.298, 6.13], [2.693, 2.35, 5.963], [10.4, 7.28, 5.85], [2.547, 5.174, 7.393], [3.906, 0.121, 8.762], [10.32, 8.635, 9.902], [8.208, 7.57, 8.75], [5.4, 6.366, 7.316], [3.919, 6.022, 5.266], [6.625, 0.3, 8.491], [1.715, 1.569, 8.292], [3.4, 2.029, 10.545], [4.995, 1.237, 6.657], [9.597, 8.398, 8.481], [3.162, 4.442, 8.721], [3.12, 7.67, 7.194], [1.366, 6.71, 5.449], [6.816, 5.101, 11.308], [5.294, 2.856, 20.916], [2.136, 9.891, 24.53], [2.137, 6.393, 24.534], [1.396, 2.872, 20.973], [3.348, 3.667, 20.824], [2.135, 2.891, 24.53], [5.501, 7.67, 17.034], [8.456, 6.777, 20.276], [5.051, 1.072, 19.962], [2.55, 7.766, 19.307], [3.333, 5.524, 15.003], [5.262, 5.798, 17.465], [7.041, 1.18, 19.547], [4.542, 4.644, 22.52], [5.7, 6.898, 20.844], [9.791, 4.649, 22.519], [3.287, 8.142, 24.105], [5.836, 9.738, 20.911], [0.714, 9.795, 20.913], [9.795, 8.141, 22.521], [1.303, 4.135, 15.435], [3.284, 1.142, 24.102], [7.062, 1.144, 22.717], [1.528, 6.08, 18.905], [0.701, 9.891, 23.0], [5.952, 6.393, 23.004], [4.045, 8.376, 20.499], [10.074, 8.222, 20.313], [9.788, 1.148, 22.518], [1.816, 4.644, 22.716], [9.828, 9.895, 24.468], [9.826, 2.896, 24.47], [10.716, 7.903, 18.42], [9.829, 6.393, 24.476], [6.102, 1.18, 15.596], [3.031, 5.096, 19.628], [1.898, 8.93, 17.457], [9.174, 4.87, 20.364], [7.066, 4.645, 22.714], [3.306, 2.157, 19.518], [8.526, 3.13, 20.986], [5.123, 8.499, 18.879], [4.538, 1.143, 22.52], [7.388, 6.393, 24.533], [4.578, 9.894, 24.478], [4.683, 3.066, 16.457], [6.955, 8.161, 19.842], [8.533, 1.144, 24.102], [3.362, 10.268, 20.401], [4.578, 6.391, 24.473], [8.538, 8.142, 24.104], [1.821, 8.143, 22.714], [3.284, 4.641, 24.104], [7.385, 2.895, 24.531], [7.068, 8.142, 22.716], [5.948, 2.894, 23.004], [7.387, 9.892, 24.531], [8.652, 1.226, 20.674], [8.519, 9.47, 20.21], [5.949, 9.892, 23.005], [5.716, 6.899, 15.16], [7.344, 8.247, 17.748], [0.699, 2.894, 23.001], [9.153, 5.361, 16.529], [8.536, 4.644, 24.104], [1.813, 1.142, 22.713], [1.617, 0.966, 19.979], [0.701, 6.394, 23.004], [3.671, 8.476, 16.578], [5.133, 5.012, 15.678], [4.543, 8.149, 22.523], [4.575, 2.893, 24.472], [10.45, 4.651, 18.643], [8.104, 4.39, 18.63], [7.913, 10.22, 14.793], [6.63, 0.342, 14.31], [1.779, 0.259, 18.121], [9.227, 4.293, 17.575], [0.466, 6.274, 20.757], [1.112, 1.657, 15.947], [9.356, 7.69, 15.647], [5.568, 9.967, 13.756], [1.809, 5.543, 15.435], [4.729, 1.543, 16.441], [0.86, 9.344, 15.894], [8.136, 0.556, 17.416], [3.441, 8.311, 14.131], [1.148, 6.57, 14.538], [3.573, 0.915, 15.732], [10.113, 1.263, 19.422], [7.001, 1.561, 13.32], [1.815, 6.139, 16.903], [5.093, 0.951, 17.802], [6.201, 3.963, 14.288]]}, "run_times": ["melt and quench of 2 cells with the learned potential PET-MAD, 64 runs (166 atoms): 2,567 to 7,205 s each on 4 vCPUs (AMD EPYC, Intel Xeon).", "r²SCAN relaxation, 128 runs (166 atoms): 124 to 1,775 s each on 16 vCPUs (AMD EPYC, Intel Xeon).", "HSE06 single point, 4 runs (166 atoms): 391 to 830 s each on 16 vCPUs (AMD EPYC)."]}